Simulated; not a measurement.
{"formula": "Cs2Zn3NpF12", "space_group": "R-3m", "property": "Mössbauer parameters", "of": {"nucleus": "237Np"}, "method": {"name": "r²SCAN", "program": "dft", "known_error": "In our tests its isomer shifts missed 6 measured ones by 6 mm/s on average, of a range of 92."}, "notes": ["The parameters are for atoms at rest. They are calculated with harder PAW data than usual. Velocities are for the γ ray of 59.54 keV. They are calculated without the U, on the structure and in the magnetic order that r²SCAN+U gave. The coupling is eQVzz, for the ground level's tabulated quadrupole moment Q of +3886 mb (Stone, IAEA, INDC(NDS)-0833, 2021).", "The isomer shift is against NpAl₂, from the density at the nucleus by a straight line that is fitted to the measured shifts of 6 sites. So few sites, of which only one is in a metal, make the known error itself unsure. The one of Np(VI) was missed by 16 mm/s when it was left out of the fit. We haven't compared this nucleus's calculated couplings with measured ones.", "Spin–orbit coupling is left out, which can move the gradients at and beside Np. In our tests it moved some heavy elements' by next to nothing, and Bi's in Bi₂Se₃ by over half.", "The gradients are those of the magnetic state, whose order, uneven filling of the orbitals or slight distortion can give a site a gradient or an asymmetry that the structure's symmetry forbids.", "The remaining notes are on the crystal's structure and ground state.", "The ground state's moments on neptunium are the spins alone, without the orbital moments that spin–orbit coupling brings. The real moments on neptunium, and their order, may be quite different, or they may vanish.", "r²SCAN+U can choose the wrong magnetic order, or give one to a crystal that really has none."], "caution": "The crystal's structure or ground state is in some doubt; see the notes after the results.", "values": {"sites": {"Np": {"isomer_shift_mm_per_s": -6, "quadrupole_coupling_mm_per_s": null}}}, "structure": {"cell": {"a": 7.476, "c": 19.397}, "sites": [["Cs", "6c", 0, 0, 0.4009], ["Zn", "9d", 0.5, 0, 0.5], ["Np", "3a", 0, 0, 0], ["F", "18h", 0.1297, 0.8703, 0.1727], ["F", "18h", 0.1452, 0.8548, 0.9434]], "relaxed_in": "r²SCAN+U (U = 1 eV on Np)", "starting_structure": "a calculated one from the Alexandria database"}, "ground_state": {"method": "r²SCAN+U", "program": "dft", "energy_above_hull_meV_per_atom": 29, "magnetic_order": "ferromagnetic", "kind_of_order_is_decided_in_this_method": false}, "notes_on_the_results": {"notes": ["At Np the calculation gives a quadrupole coupling eQVzz of +87.69 mm/s, from Vzz = +44.8 along c and η = 0, with Vzz in 10²¹ V/m².", "No quadrupole coupling is given as a value, since the f shell may be partly filled, and this calculation can't be relied on for which of its orbitals are filled.", "No hyperfine field is given, since at Np it usually comes mostly from the 5f electrons' orbital moment, which needs spin–orbit coupling.", "The remaining notes are on the crystal's structure and ground state.", "The magnetic order is undecided, since the lowest states are too close to rank with confidence. The spins lie 7.5 Å or more apart and hardly couple, so they would be paramagnetic at all but the lowest temperatures.", "The electrons with a U may settle in several states, and this is the lowest that a search found in this cell."]}, "run_times": {"this_property": ["r²SCAN single point (18 atoms, 3×3×3 k-mesh, spin-polarised): 47 s on 4 vCPUs (Intel Xeon).", "r²SCAN single point (18 atoms, 5×5×5 k-mesh, spin-polarised): 21 s on 16 vCPUs (Intel Xeon).", "r²SCAN single point with electric field gradients (18 atoms, 5×5×5 k-mesh, spin-polarised, 800 eV cutoff): 87 s on 16 vCPUs (Intel Xeon).", "Together these used 32 vCPU-minutes."]}}